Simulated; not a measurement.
{"formula": "NaOH", "space_group": "Cmcm", "property": "Seebeck coefficient against doping and temperature", "of": {"carriers": "holes"}, "method": {"name": "Boltzmann equation at a constant relaxation time, on r²SCAN's bands with spin–orbit coupling and without rVV10", "program": "The DFT code and BoltzTraP2 26.3.1", "known_error": "In our only tests with gaps over 1 eV in r²SCAN, on three oxides and TiCoSb, whose gaps reach 2.2 eV, it fell short of all 14 measured coefficients, typically by a third."}, "notes": ["BoltzTraP2 interpolated the bands from 347 k-points that symmetry leaves distinct, and misses further points near the edges by about 2 meV.", "Each mass is that of one parabolic band with as many holes and the same conductivity or Seebeck coefficient.", "The values without an axis are for grains of all orientations side by side.", "While one sign of carrier conducts, the coefficient depends on how the relaxation time changes with energy, and not on its length. The second set of values has scattering in proportion to the density of states, which in doped crystals missed measurements by more, nearly always falling short, and sometimes had the wrong sign.", "Doping only moves the Fermi level in the static crystal's bands, which is crude at 10²¹ per cm³. Phonon drag and polarons are left out, and whether the crystal can be so doped or so heated isn't calculated.", "The remaining notes are on the crystal's structure and ground state.", "A real form can lie above another if it is made at high pressure or temperature. DFT can also misrank two forms, as r²SCAN puts rutile above anatase, and hcp Co above bcc.", "The gap in r²SCAN+rVV10 is typically 20 to 30% too narrow, by our tests."], "caution": "Some of these results are doubtful; see the notes after them.", "values": {"net_doping_per_cm3": [1e+18, 1e+19, 1e+20, 1e+21], "seebeck_coefficient_microvolt_per_K": {"300 K": [729, 531, 336, 165], "600 K": [832, 634, 437, 245], "900 K": [883, 685, 487, 291]}, "seebeck_coefficient_with_scattering_by_density_of_states_microvolt_per_K": {"300 K": [634, 437, 244, 92], "600 K": [760, 562, 365, 184], "900 K": [828, 630, 432, 242]}, "seebeck_coefficient_by_axis_microvolt_per_K": {"a": {"300 K": [822, 624, 424, 218], "600 K": [896, 698, 499, 301], "900 K": [936, 738, 539, 341]}, "b": {"300 K": [710, 512, 316, 138], "600 K": [790, 592, 394, 200], "900 K": [834, 635, 437, 241]}, "c": {"300 K": [716, 518, 324, 155], "600 K": [817, 619, 421, 230], "900 K": [864, 666, 468, 272]}}, "conductivity_over_relaxation_time_1e18_per_ohm_m_s": {"300 K": [0.013, 0.13, 1.3, 11], "600 K": [0.01, 0.1, 1.0, 9.7], "900 K": [0.0089, 0.089, 0.88, 8.6]}, "conductivity_over_relaxation_time_by_axis_1e18_per_ohm_m_s": {"a": {"300 K": [0.0047, 0.048, 0.5, 6.2], "600 K": [0.0069, 0.069, 0.69, 7.3], "900 K": [0.0079, 0.079, 0.79, 8.1]}, "b": {"300 K": [0.0043, 0.043, 0.42, 3.5], "600 K": [0.0027, 0.027, 0.26, 2.4], "900 K": [0.0019, 0.019, 0.18, 1.7]}, "c": {"300 K": [0.03, 0.3, 2.9, 25], "600 K": [0.021, 0.21, 2.1, 20], "900 K": [0.017, 0.17, 1.7, 16]}}, "fermi_level_below_the_valence_band_top_eV": {"300 K": [-0.15, -0.09, -0.03, 0.05], "600 K": [-0.37, -0.25, -0.13, 0.0], "900 K": [-0.61, -0.43, -0.25, -0.07]}, "conductivity_mass_in_electron_masses": {"300 K": [2.2, 2.2, 2.2, 2.5], "600 K": [2.8, 2.8, 2.8, 2.9], "900 K": [3.2, 3.2, 3.2, 3.3]}, "seebeck_mass_in_electron_masses": {"300 K": [6.2, 6.2, 6.3, 7.0], "600 K": [6.9, 6.9, 6.9, 7.0], "900 K": [6.8, 6.8, 6.8, 6.8]}, "highest_power_factor_over_relaxation_time_1e10_W_per_m_K2_s": {"300 K": 31, "600 K": 58, "900 K": 73}, "doping_at_that_power_factor_per_cm3": {"300 K": 1e+21, "600 K": 1e+21, "900 K": 1e+21}, "seebeck_coefficient_at_that_power_factor_microvolt_per_K": {"300 K": 165, "600 K": 245, "900 K": 291}, "gap_of_these_bands_eV": 3.79}, "structure": {"cell": {"a": 3.368, "b": 10.839, "c": 3.357}, "sites": [["Na", "4c", 0, 0.1597, 0.25], ["O", "4c", 0, 0.3697, 0.25], ["H", "4c", 0, 0.4585, 0.25]], "relaxed_in": "r²SCAN+rVV10", "starting_structure": "a calculated one from the Materials Project"}, "ground_state": {"method": "r²SCAN+rVV10", "program": "dft", "energy_above_hull_meV_per_atom": 12, "magnetic_order": "none"}, "notes_on_the_results": {"notes": ["The bands have a gap of 3.79 eV, against a gap of 3.79 eV without spin–orbit coupling.", "Within 0.3 eV of their top, the valence bands have maxima at Γ (one valley), at the zone-boundary point k = (0, 1, 0) (one valley, 0.04 eV lower), at a point near k = (0, 0.57, 0) (2 valleys, 0.09 eV lower), at the zone-boundary point k = (0, 0, 0.5) (one valley, 0.23 eV lower) and further off at other points. Here k is in the reciprocal axes of the conventional cell. Valleys with a barrier of under 15 meV between them count as one.", "The highest power factor is sought among the dopings of 10¹⁷ to 10²¹ per cm³ that give the coefficient the carriers' own sign, and leave the Fermi level within 0.5 eV of the gap. At 300, 600 and 900 K it is still rising at one of those limits.", "The remaining notes are on the crystal's structure and ground state.", "The crystal lies 12 meV per atom above another structure of this formula, one from the Materials Project in space group Pbcm."]}, "run_times": {"this_property": ["r²SCAN single point, 2 runs (6 atoms): 5 s (189 k-points) and 6 s (648 k-points) on 4 vCPUs (AMD EPYC).", "r²SCAN single point with band energies, 2 runs (6 atoms, 189 k-points): 4 s (bands at 4 k-points) and 6 s (bands at 168 k-points) on 4 vCPUs (AMD EPYC).", "r²SCAN+SOC single point with band energies, 2 runs (6 atoms, 189 k-points): 8 s (bands at 115 k-points) and 8 s (bands at 222 k-points) on 16 vCPUs (Intel Xeon).", "r²SCAN+SOC single point with band energies (6 atoms, 189 k-points, bands at 42 k-points): 11 s on 4 vCPUs (Intel Xeon).", "BoltzTraP2, band interpolation and Boltzmann transport (6 atoms, 5 bands, 347 irreducible k-points): 9 s on 4 vCPUs (AMD EPYC).", "BoltzTraP2, band interpolation and search for valleys (6 atoms, 5 bands, 347 irreducible k-points): 8 s on 4 vCPUs (AMD EPYC).", "Together these used 7.5 vCPU-minutes."]}}